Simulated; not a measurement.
{"formula": "La2Y2CSb2", "space_group": "I4/mmm", "property": "orbital make-up of the electronic states", "method": {"name": "r²SCAN+rVV10, with Löwdin's projections of the states", "program": "our DFT code", "known_error": "In our tests on 61 crystals, our DFT code and VASP agreed within 0.05 eV on a centre and 1 point on a share nine times in ten, but another choice of orbitals often changes a share by 10 to 60% of itself, and typically moves a centre by 0.1 eV, or by 0.3 for an early metal's d and 0.7 for a metal's p."}, "notes": ["Our DFT code projects the states on free atoms' orbitals, made orthogonal by Löwdin's method, and our own script averages over energy, so counts and shares are approximate.", "A shell's centre is the mean energy of the middle 80% of its filled states, over all its element's atoms, and its marks are the means around their 10% and 90% points. Its count includes its share of the bonds, so a formally empty shell has one too.", "Densities of states are of both spins, and are converged to about 5%, except beside narrow peaks and in dips. Those at the Fermi level are averaged over about 0.1 eV, so beside a steep edge they take in its tail.", "The rest of the states lies in shells that aren't named, such as most elements' outer s, or in no orbital, as between the atoms. Most metals' empty p shells aren't projected on, so their neighbours' counts and shares take in part of that weight.", "The d shells of La and Y are wide enough to take in part of the neighbours' states, so their weight in the filled states and at the Fermi level can be too high.", "The f shell of La is empty in the free atom, so its count is mixed in from other states, and its weight in the filled states and at the Fermi level depends much on the projection.", "These states are calculated without spin–orbit coupling, which would split Sb 5p."], "caution": "The crystal's structure or ground state is in some doubt; see the notes after the results.", "values": {"filled_shells": {"La 5d": {"electrons_per_atom": 2.1, "centre_eV": null, "lower_mark_eV": null, "upper_mark_eV": -0.1}, "La 4f": {"electrons_per_atom": 0.2, "centre_eV": -1.93, "lower_mark_eV": -4.7, "upper_mark_eV": -0.1}, "Y 4d": {"electrons_per_atom": 2.0, "centre_eV": null, "lower_mark_eV": null, "upper_mark_eV": -0.7}, "C 2p": {"electrons_per_atom": 3.2, "centre_eV": -2.35, "lower_mark_eV": -3.8, "upper_mark_eV": -1.4}, "Sb 5s": {"electrons_per_atom": 1.5, "centre_eV": -9.74, "lower_mark_eV": -10.0, "upper_mark_eV": -9.1}, "Sb 5p": {"electrons_per_atom": 3.8, "centre_eV": -2.97, "lower_mark_eV": -4.0, "upper_mark_eV": -2.2}}, "states_at_the_fermi_level_per_eV_per_atom": 0.82, "mean_states_per_eV_per_atom_in_ranges_from_the_fermi_level": {"−1.5 to 0 eV": 0.25, "−0.3 to 0 eV": 0.65, "0 to 0.3 eV": 0.9, "0 to 1.5 eV": 0.97}, "shares_at_the_fermi_level_percent": {"La 5d": 54, "Y 4d": 30, "La 4f": 4, "Sb 5p": 3, "C 2p": 3, "the rest": 6}, "states_at_the_fermi_level_per_eV_per_atom_of_its_element": {"La 5d": 1.55, "La 4f": 0.13, "Y 4d": 0.87, "C 2p": 0.16, "Sb 5s": 0.007, "Sb 5p": 0.083}}, "structure": {"cell": {"a": 4.819, "c": 16.535}, "sites": [["La", "4e", 0, 0, 0.1634], ["Y", "4c", 0, 0.5, 0], ["C", "2a", 0, 0, 0], ["Sb", "4e", 0, 0, 0.3661]], "relaxed_in": "r²SCAN+rVV10", "starting_structure": "a calculated one from the Alexandria database"}, "ground_state": {"method": "r²SCAN+rVV10", "program": "our DFT code", "energy_above_hull_meV_per_atom": 0, "magnetic_order": "ferromagnetic", "kind_of_order_is_decided_in_this_method": false}, "notes_on_the_results": {"notes": ["Part of La 5d lies far down, among the s bands, which pull its lower mark down to −6.9 eV, and can pull its centre too, which comes out at −2.23 eV, so neither is given as a value.", "Part of Y 4d lies far down, among the s bands, which pull its lower mark down to −8.6 eV, and can pull its centre too, which comes out at −3.07 eV, so neither is given as a value.", "Energies are from the Fermi level, and states are counted down to −12 eV, or −17 for La 5d, Y 4d, C 2p, Sb 5s and Sb 5p. A shell may have gaps between its marks, so its centre is a mean and needn't be a level. Weight in a distant band can pull a mark far out, and the centre too.", "Within 1.5 eV of the Fermi level the density of states, per eV and atom and averaged over about 0.1 eV, is highest (2.02) at the upper end of that range. Within 1.5 eV of the Fermi level it is lowest (0.054) at −0.85 eV.", "The remaining notes are on the crystal's structure and ground state.", "The magnetic order is undecided, since the lowest states are too close to rank with confidence. DFT often gives a metal weak moments that the real one lacks, so this one's may not be real."]}, "run_times": {"this_property": ["Our DFT code, r²SCAN+rVV10 single point with density of states, 2 runs (7 atoms, 14×14×14 k-mesh for the density of states, spin-polarised): 51 s (8×8×8 k-mesh) and 91 s (12×12×12 k-mesh) on 16 vCPUs (AMD EPYC)."]}}